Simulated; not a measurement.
{"formula": "K2Se5", "space_group": "C2/m", "property": "band gap", "method": {"name": "HSE06, without phonons or spin–orbit coupling, but for the values that name the coupling", "program": "dft", "known_error": "In our tests on 150 semiconductors to which it gave 1 to 4 eV, HSE06 missed the measured gap by 0.3 eV on average, and was up to about 1 eV too narrow in ionic ones."}, "notes": ["HSE06's band edges were sought on its k-mesh, at points where the ground state's bands lie at or near their edges, and where its own levels pointed to a narrower gap. So a place that symmetry doesn't fix is usually taken from those bands, and is only rough.", "Coordinates of k are in the reciprocal axes of the conventional cell."], "structure": {"cell": {"a": 10.42, "b": 8.212, "c": 5.128, "beta": 116.08}, "sites": [["K", "4i", 0.3163, 0, 0.6427], ["Se", "2a", 0, 0, 0], ["Se", "8j", 0.0855, 0.2351, 0.7468]], "relaxed_in": "r²SCAN+rVV10", "starting_structure": "a calculated one from the Alexandria database"}, "values": {"band_gap_eV": 1.36, "gap_type": "indirect", "valence_top_at": "Γ", "conduction_bottom_at": "near k = (1, 0.42, −0.5)", "least_direct_gap_eV": 1.77, "least_direct_gap_at": "near k = (0.77, 0.44, −0.35)", "band_gap_with_spin_orbit_eV": 1.35}, "ground_state": {"method": "r²SCAN+rVV10", "program": "dft", "energy_above_hull_meV_per_atom": 0, "band_gap_eV": 0.89, "magnetic_order": "none"}, "notes_on_the_results": {"notes": ["The gap with spin–orbit coupling is HSE06's, less the 0.01 eV that the coupling takes from the gap in r²SCAN on this structure."]}, "run_times": {"this_property": ["HSE06 single point with band energies (7 atoms, 90 k-points, bands at 8 k-points): 20 s on 16 vCPUs (Intel Xeon).", "r²SCAN single point, 2 runs (7 atoms): 7 s (45 k-points) and 17 s (196 k-points) on 4 vCPUs (Intel Xeon).", "r²SCAN single point with band energies (7 atoms, 120 k-points, bands at 199 k-points): 14 s on 16 vCPUs (Intel Xeon).", "r²SCAN single point with band energies, 2 runs (7 atoms, 120 k-points): 13 s (bands at 17 k-points) and 17 s (bands at 33 k-points) on 4 vCPUs (Intel Xeon).", "r²SCAN+SOC single point with band energies (7 atoms, 90 k-points, with a search for the band edges over many further k-points): 16 s on 16 vCPUs (Intel Xeon).", "Together these used 17 vCPU-minutes.", "Of these, the runs added for a study of the band edges with spin–orbit coupling (methods run: r²SCAN, r²SCAN+SOC) used 12 vCPU-minutes.", "A calculation may also rest on runs that weren't added for it."]}}